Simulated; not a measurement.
{"formula": "C19H14FNO2", "space_group": "P-1", "property": "effective masses", "method": {"name": "r²SCAN+rVV10 without spin–orbit coupling or phonons, as the bare bands' conductivity masses, averaged over each edge's carriers at 300 K", "program": "The DFT code and BoltzTraP2 26.3.1"}, "notes": ["A carrier's mass is the harmonic mean over directions.", "The distance to the next band is the least at one k-point, among the states within 0.1 eV of the edge.", "A density-of-states mass gives the effective density of states at 300 K, and can lie under the conductivity mass where a band isn't parabolic.", "Values are capped at 50 mₑ. A heavier mass is only rough, and the interpolation's noise can make it far too light.", "Coordinates of k are in the reciprocal axes of the conventional cell.", "The remaining notes are on the crystal's structure and ground state.", "In a crystal of molecules, the gap in r²SCAN+rVV10 was typically 35 to 45% narrower than by G₀W₀ in our tests."], "values": {"electron_mass_mₑ": 9.8, "electron_masses_by_direction_mₑ": {"at 8° from [110]": 4.9, "at 17° from [1−11]": 14, "at 18° from the normal to the ab plane": 37}, "electron_density_of_states_mass_mₑ": 9.9, "effective_density_of_conduction_states_at_300_K_per_cm3": 7.9e+20, "conduction_bottom_at": "zone-boundary point k = (0.5, 0.5, 0)", "distance_to_the_next_conduction_band_eV": 0.0, "hole_mass_mₑ": 9.5, "hole_masses_by_direction_mₑ": {"at 5° from b": 3.8, "at 19° from c": 26, "at 11° from the normal to the bc plane": "over 50"}, "hole_density_of_states_mass_mₑ": 8.5, "effective_density_of_valence_states_at_300_K_per_cm3": 6.3e+20, "valence_top_at": "Γ", "distance_to_the_next_valence_band_eV": 0.04}, "structure": {"cell": {"a": 9.147, "b": 9.355, "c": 9.756, "alpha": 78.38, "beta": 61.68, "gamma": 73.53}, "sites": [["C", "2i", 0.0049, 0.4466, 0.2272], ["C", "2i", 0.0161, 0.1958, 0.1882], ["C", "2i", 0.029, 0.6498, 0.8408], ["C", "2i", 0.085, 0.3885, 0.3234], ["C", "2i", 0.0953, 0.1381, 0.2847], ["C", "2i", 0.1312, 0.2337, 0.3524], ["C", "2i", 0.2073, 0.1663, 0.462], ["C", "2i", 0.232, 0.7224, 0.2499], ["C", "2i", 0.2513, 0.1284, 0.7528], ["C", "2i", 0.3048, 0.25, 0.4853], ["C", "2i", 0.2891, 0.7375, 0.3539], ["C", "2i", 0.3524, -0.001, 0.8103], ["C", "2i", 0.351, 0.6916, 0.0985], ["C", "2i", 0.418, 0.3349, 0.3747], ["C", "2i", 0.4213, 0.3072, 0.8477], ["C", "2i", 0.4625, 0.7236, 0.3065], ["C", "2i", 0.4812, 0.2699, 0.5787], ["C", "2i", 0.4764, 0.3232, 0.9528], ["C", "2i", 0.4708, 0.655, 0.5685], ["H", "2i", 0.0122, 0.8789, 0.8634], ["H", "2i", 0.031, 0.4331, 0.7938], ["H", "2i", 0.0924, 0.6054, 0.9152], ["H", "2i", 0.1095, 0.4632, 0.3779], ["H", "2i", 0.1273, 0.0187, 0.3116], ["H", "2i", 0.0982, 0.7375, 0.2822], ["H", "2i", 0.1988, 0.7647, 0.4722], ["H", "2i", 0.291, 0.9877, 0.9376], ["H", "2i", 0.2858, 0.3225, 0.8864], ["H", "2i", 0.3487, 0.9002, 0.7689], ["H", "2i", 0.371, 0.5935, 0.623], ["H", "2i", 0.3858, 0.3486, 0.0713], ["H", "2i", 0.4246, 0.3786, 0.2614], ["H", "2i", 0.4848, 0.0047, 0.7644], ["O", "2i", 0.098, 0.1641, 0.8149], ["O", "2i", 0.1929, 0.0406, 0.528], ["N", "2i", 0.3464, 0.2094, 0.6101], ["F", "2i", 0.2965, 0.675, 0.9971]], "relaxed_in": "r²SCAN+rVV10", "starting_structure": "a measured one from the Crystallography Open Database"}, "ground_state": {"method": "r²SCAN+rVV10", "program": "dft", "energy_above_hull_meV_per_atom": 243, "magnetic_order": "none"}, "notes_on_the_results": {"notes": ["Holes, whose edge lies at Γ: 3.79 mₑ at 5° from b, 25.5 at 19° from c and 81 at 11° from the normal to the bc plane, with a harmonic mean of 9.51. Their density-of-states mass, with all bands and valleys, is 8.53 mₑ. At the edge's own wavevector, the next band lies 0.22 eV lower. Among the states within 0.1 eV of the edge, that vertical distance falls to about 0.04 eV.", "The remaining notes are on the crystal's structure and ground state.", "Its volume ends 9% smaller than in the measured structure from which it began. The calculation leaves out thermal and zero-point expansion."], "on_the_method": {"known_error": "We have no test on crystals of molecules or on bands as narrow as its electrons' and holes', whose masses depend strongly on the functional, and whose real carriers often hop as small polarons."}}, "run_times": {"this_property": ["r²SCAN+rVV10 single point with band energies, 6 runs (74 atoms, 18 k-points): from 8 s (bands at 1 k-point) to 1.9 min (bands at 320 k-points) on 16 vCPUs, summing to 7.0 min.", "BoltzTraP2, band interpolation and Boltzmann transport (74 atoms, 4 bands, 432 irreducible k-points): 3 s on 4 vCPUs (AMD EPYC).", "Together these used 1.9 vCPU-hours."]}}